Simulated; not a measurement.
{"material": "amorphous B₀.₈Si₀.₂O₁.₆ on SiGe", "family": "amorphous insulators on silicon, germanium and other cubic channels", "design": {"channel": "SiGe", "host": "B", "guest": "Si", "share": 0.2, "nitrogen": 0}, "what": "one periodic stack of amorphous B₀.₈Si₀.₂O₁.₆ and SiGe(001), with two interfaces", "formula": "B44Ge44O104Si55", "method": "A stack is periodic, with two abrupt interfaces on SiGe(001), and has no native oxide, interlayer, hydrogen or fixed charge. The insulator has just enough extra anions to take the electrons of the faces' cut bonds. The channel is an unstrained, ordered cell of eight atoms, and not a random alloy. The insulator was melted and quenched between the faces by the learned potential PET-MAD, with every mass set to 25 u, under restraints that keep the channel whole, its back bonds free of anions, the anions apart and the film unpolarised. Then r²SCAN relaxed it for up to about eight steps at one k-point, with the channel's inner planes held, and lined up the two sides by the potentials at their atoms. The insulator's edges are medians over 6 cells of the glass alone, which PET-MAD quenched and r²SCAN relaxed. They are from PBE0 with 1/ε∞ of exact exchange, in one snapshot of PET-MAD's zero-point and 300 K vibrations. The channel's edges are HSE06's at r²SCAN's lattice, with the valence edge raised as spin–orbit coupling raises r²SCAN's. The code is our DFT code, but for the channel's lattice and spin–orbit shift and the glass's ε∞, which are VASP's.", "check_against_measurements": {"summary": "This method failed its check, against internal photoemission from one group on 12 channels and photoemission from seven groups on silicon. Between channels, a change in the insulator's conduction edge over the channel's valence edge was 0.68 eV off (root mean square), where 0.5 was allowed and predicting no change gives 0.70. A change of insulator was 0.69 eV off for electrons, against 0.64, and 0.87 for holes, against 0.92. Without silica, both were about twice as far off as predicting no change. Against internal photoemission, the conduction edges of insulators other than silica lay 0.5 eV too low on silicon, on average, and 0.5 eV too high on germanium. Barriers for holes were 0.7 eV too high on average, and Al₂O₃'s and HfO₂'s on silicon 0.9 to 2.3 eV too high. Nine of the alloy channels weren't compared, SiGe among them. The channel's gap, which the barrier for electrons subtracts, is unchecked, as are the density, the permittivity and the bonds.", "properties": {}}, "caveats": ["The potential feels no long-range field, and it sets where the ions near the interface end up, and so the interface's dipole. Melting eight pairs again in r²SCAN moved their mean barriers by up to 0.7 eV, and the standard errors leave that out.", "A stack has a gap if r²SCAN gives it over 0.3 eV at its one k-point. The others are averaged in, and the mean is unsound if they are the majority.", "By our own rule, a cell is partly crystallised if its cations' strongest Bragg peak is over half a perfect crystal's. Glassy ones have 0.15 to 0.4 of it, and some lie between.", "The hybrid's gaps of these glasses can miss those of real films by about 2 eV either way. Silica's is 9.9 eV against a measured 8.9 (Afanas'ev and Stesmans, 2000)."], "this_stack": {"electron_barrier_ev": 2.692, "hole_barrier_ev": 6.811, "r2scan_gap_at_one_k_point_ev": 0.025}, "mean_of_all_stacks": {"electron_barrier_ev": 3.948, "hole_barrier_ev": 5.555, "percent_with_a_gap": 70.0}, "partly_crystallised": false, "strongest_bragg_peak_of_the_cations": 0.205, "mean_atom_of_the_channel_faces": {"bonds_to_insulator_anions": 2.062, "bonds_to_insulator_cations": 0.0, "bonds_along_the_face": 0.0, "share_with_under_four_bonds": 0.125}, "largest_force_left_ev_angstrom": 0.172, "quench_ps": 13.8, "structure_from_learned_potential": {"lattice_angstrom": [[11.106, 0.0, 0.0], [0.0, 11.106, 0.0], [0.0, 0.0, 32.804]], "sites_fractional": [["Si", 0.9781, 0.9633, 0.4266], ["Ge", 0.2554, 0.2691, 0.4198], ["Si", 0.0248, 0.4779, 0.4498], ["Ge", 0.2999, 0.7963, 0.4281], ["Si", 0.5059, 0.0033, 0.4177], ["Ge", 0.7041, 0.2186, 0.4326], ["Si", 0.4505, 0.4633, 0.4541], ["Ge", 0.7787, 0.7548, 0.4142], ["Si", 0.1053, 0.3923, 0.3836], ["Ge", 0.3769, 0.1288, 0.3784], ["Si", 0.1288, 0.8745, 0.3838], ["Ge", 0.398, 0.6168, 0.3908], ["Si", 0.604, 0.3819, 0.3868], ["Ge", 0.8731, 0.1225, 0.387], ["Si", 0.6267, 0.8731, 0.3782], ["Ge", 0.9011, 0.6072, 0.378], ["Si", 0.9994, 0.2494, 0.3418], ["Ge", 0.2448, 0.0013, 0.339], ["Si", 0.0104, 0.7506, 0.3385], ["Ge", 0.2491, 0.5084, 0.3429], ["Si", 0.5052, 0.2556, 0.3391], ["Ge", 0.7512, 0.0036, 0.3388], ["Si", 0.5029, 0.7436, 0.3399], ["Ge", 0.7435, 0.495, 0.3414], ["Si", 0.1223, 0.125, 0.2962], ["Ge", 0.3778, 0.375, 0.2962], ["Si", 0.1223, 0.625, 0.2962], ["Ge", 0.3778, 0.875, 0.2962], ["Si", 0.6223, 0.125, 0.2962], ["Ge", 0.8778, 0.375, 0.2962], ["Si", 0.6223, 0.625, 0.2962], ["Ge", 0.8778, 0.875, 0.2962], ["Si", 0.0027, 0.0, 0.2539], ["Ge", 0.2472, 0.25, 0.2539], ["Si", 0.0027, 0.5, 0.2539], ["Ge", 0.2472, 0.75, 0.2539], ["Si", 0.5027, 0.0, 0.2539], ["Ge", 0.7472, 0.25, 0.2539], ["Si", 0.5027, 0.5, 0.2539], ["Ge", 0.7472, 0.75, 0.2539], ["Si", 0.1223, 0.375, 0.2116], ["Ge", 0.3778, 0.125, 0.2116], ["Si", 0.1223, 0.875, 0.2116], ["Ge", 0.3778, 0.625, 0.2116], ["Si", 0.6223, 0.375, 0.2116], ["Ge", 0.8778, 0.125, 0.2116], ["Si", 0.6223, 0.875, 0.2116], ["Ge", 0.8778, 0.625, 0.2116], ["Si", 0.0027, 0.25, 0.1693], ["Ge", 0.2472, 0.0, 0.1693], ["Si", 0.0027, 0.75, 0.1693], ["Ge", 0.2472, 0.5, 0.1693], ["Si", 0.5027, 0.25, 0.1693], ["Ge", 0.7472, 0.0, 0.1693], ["Si", 0.5027, 0.75, 0.1693], ["Ge", 0.7472, 0.5, 0.1693], ["Si", 0.1223, 0.125, 0.127], ["Ge", 0.3778, 0.375, 0.127], ["Si", 0.1223, 0.625, 0.127], ["Ge", 0.3778, 0.875, 0.127], ["Si", 0.6223, 0.125, 0.127], ["Ge", 0.8778, 0.375, 0.127], ["Si", 0.6223, 0.625, 0.127], ["Ge", 0.8778, 0.875, 0.127], ["Si", 0.004, 0.9993, 0.0847], ["Ge", 0.2543, 0.242, 0.0853], ["Si", 0.0065, 0.4931, 0.0857], ["Ge", 0.2478, 0.75, 0.0856], ["Si", 0.5012, 0.0011, 0.0867], ["Ge", 0.7515, 0.246, 0.0864], ["Si", 0.503, 0.4983, 0.086], ["Ge", 0.751, 0.7477, 0.086], ["Si", 0.1244, 0.3599, 0.0454], ["Ge", 0.3828, 0.1196, 0.0418], ["Si", 0.1267, 0.8743, 0.043], ["Ge", 0.3839, 0.6284, 0.0455], ["Si", 0.6217, 0.3689, 0.0462], ["Ge", 0.8971, 0.1414, 0.0439], ["Si", 0.6185, 0.8728, 0.0476], ["Ge", 0.8878, 0.6245, 0.0461], ["Si", 0.045, 0.2721, 0.9856], ["Ge", 0.2858, 0.9629, 0.0007], ["Si", 0.0296, 0.7231, 0.004], ["Ge", 0.2392, 0.5101, 0.0093], ["Si", 0.5295, 0.2277, 0.0026], ["Ge", 0.7383, 0.0195, 0.0137], ["Si", 0.5277, 0.7284, 0.0047], ["Ge", 0.7373, 0.5144, 0.0099], ["O", 0.729, 0.3991, 0.8651], ["B", 0.0577, 0.2487, 0.744], ["O", 0.631, 0.4675, 0.7373], ["B", 0.9842, 0.9563, 0.6908], ["B", 0.7743, 0.3337, 0.8964], ["O", 0.4091, 0.9136, 0.4393], ["O", 0.6481, 0.6425, 0.6968], ["O", 0.0162, 0.5257, 0.7943], ["B", 0.5577, 0.9979, 0.9049], ["O", 0.611, 0.6556, 0.7686], ["B", 0.0592, 0.5619, 0.756], ["O", 0.7904, 0.756, 0.7863], ["B", 0.2095, 0.3345, 0.7951], ["B", 0.876, 0.5947, 0.6147], ["B", 0.8662, 0.4041, 0.9508], ["O", 0.4727, 0.9107, 0.9096], ["O", 0.2644, 0.7591, 0.5512], ["O", 0.0712, 0.5798, 0.8621], ["O", 0.22, 0.6847, 0.8266], ["O", 0.1558, 0.5408, 0.4576], ["B", 0.2437, 0.8947, 0.7852], ["B", 0.0555, 0.6565, 0.6289], ["O", 0.824, 0.6643, 0.5228], ["Si", 0.1556, 0.8719, 0.6463], ["O", 0.4991, 0.2804, 0.9571], ["O", 0.0554, 0.7654, 0.6482], ["O", 0.5793, 0.4387, 0.8166], ["B", 0.0732, 0.2493, 0.4822], ["B", 0.6319, 0.5908, 0.7335], ["O", 0.003, 0.1385, 0.9687], ["Si", 0.0387, 0.804, 0.752], ["B", 0.6323, 0.0518, 0.7446], ["O", 0.3903, 0.8964, 0.5181], ["O", 0.7462, 0.9399, 0.6113], ["O", 0.776, 0.9368, 0.9698], ["O", 0.1801, 0.8348, 0.7557], ["O", 0.9689, 0.5733, 0.6413], ["Si", 0.5563, 0.658, 0.6583], ["B", 0.5573, 0.4068, 0.5265], ["B", 0.4271, 0.019, 0.7746], ["B", 0.2052, 0.5122, 0.7022], ["O", 0.2527, 0.7733, 0.4799], ["O", 0.663, 0.3327, 0.6231], ["B", 0.4919, 0.7929, 0.9203], ["O", 0.5957, 0.7755, 0.634], ["B", 0.6757, 0.7211, 0.7951], ["O", 0.2227, 0.6273, 0.6906], ["O", 0.1117, 0.2566, 0.7076], ["Si", 0.4914, 0.1967, 0.5685], ["O", 0.1783, 0.2153, 0.4643], ["Si", 0.6216, 0.3738, 0.7742], ["O", 0.7075, 0.2483, 0.9167], ["B", 0.0809, 0.5081, 0.8278], ["O", 0.2836, 0.813, 0.6597], ["Si", 0.5608, 0.2446, 0.9133], ["O", 0.3592, 0.5461, 0.482], ["B", 0.4564, 0.9579, 0.5455], ["O", 0.5196, 0.7068, 0.8929], ["O", 0.9414, 0.2134, 0.7471], ["B", 0.8253, 0.632, 0.4823], ["O", 0.965, 0.7574, 0.961], ["O", 0.9164, 0.558, 0.4687], ["O", 0.8772, 0.8636, 0.4388], ["O", 0.8806, 0.1449, 0.8216], ["O", 0.4347, 0.0786, 0.5484], ["B", 0.9625, 0.8595, 0.9375], ["O", 0.2019, 0.0706, 0.9702], ["O", 0.5608, 0.4466, 0.487], ["O", 0.1039, 0.9652, 0.6804], ["O", 0.2437, 0.4132, 0.6822], ["O", 0.8855, 0.3608, 0.9125], ["O", 0.0966, 0.9872, 0.5379], ["O", 0.5154, 0.1124, 0.901], ["B", 0.3775, 0.2037, 0.6469], ["B", 0.2629, 0.4426, 0.8645], ["O", 0.4879, 0.3097, 0.5376], ["Si", 0.159, 0.6594, 0.5534], ["O", 0.7335, 0.6757, 0.4594], ["O", 0.9567, 0.8951, 0.7263], ["O", 0.7712, 0.4774, 0.9585], ["B", 0.9084, 0.0287, 0.8322], ["O", 0.365, 0.1272, 0.7773], ["B", 0.5325, 0.0701, 0.6736], ["O", 0.5496, 0.0148, 0.7732], ["O", 0.7437, 0.0854, 0.7577], ["O", 0.5296, 0.0025, 0.6394], ["O", 0.8694, 0.8787, 0.9107], ["O", 0.55, 0.5402, 0.6294], ["O", 0.145, 0.3111, 0.9523], ["B", 0.0537, 0.0522, 0.5058], ["O", 0.1765, 0.4193, 0.8298], ["O", 0.2919, 0.4645, 0.9599], ["O", 0.4544, 0.1646, 0.6776], ["O", 0.6368, 0.7438, 0.8344], ["O", 0.8918, 0.0057, 0.6703], ["O", 0.13, 0.6213, 0.9955], ["O", 0.0322, 0.7087, 0.535], ["B", 0.7711, 0.931, 0.9282], ["O", 0.6274, 0.1223, 0.9949], ["O", 0.6311, 0.1649, 0.5803], ["O", 0.0132, 0.3555, 0.4767], ["O", 0.4774, 0.7655, 0.9606], ["B", 0.2382, 0.5446, 0.4887], ["O", 0.142, 0.6245, 0.6012], ["O", 0.0183, 0.665, 0.7398], ["O", 0.4126, 0.2298, 0.6087], ["O", 0.6774, 0.9713, 0.9055], ["O", 0.0523, 0.941, 0.9445], ["B", 0.4069, 0.2413, 0.7757], ["O", 0.8954, 0.6908, 0.589], ["Si", 0.6053, 0.9056, 0.6124], ["O", 0.5212, 0.27, 0.7653], ["O", 0.5948, 0.093, 0.4435], ["O", 0.0255, 0.1715, 0.5106], ["B", 0.086, 0.0503, 0.9587], ["O", 0.7757, 0.5296, 0.6154], ["O", 0.6254, 0.465, 0.5555], ["B", 0.9173, 0.6876, 0.5476], ["B", 0.0882, 0.9032, 0.8419], ["B", 0.0733, 0.9845, 0.5783], ["B", 0.2316, 0.3828, 0.937], ["O", 0.3792, 0.34, 0.4457], ["B", 0.3111, 0.702, 0.6751], ["B", 0.3041, 0.8117, 0.5156], ["O", 0.6315, 0.6299, 0.0003], ["Si", 0.828, 0.1872, 0.7769], ["B", 0.7002, 0.2236, 0.6084], ["O", 0.9867, 0.8214, 0.7989], ["O", 0.0147, 0.0003, 0.8507], ["B", 0.6102, 0.394, 0.8535], ["O", 0.2523, 0.3678, 0.8956], ["O", 0.363, 0.9164, 0.7783], ["O", 0.1626, 0.9395, 0.6031], ["O", 0.6105, 0.043, 0.7042], ["O", 0.1172, 0.273, 0.7808], ["O", 0.7491, 0.3086, 0.7831], ["B", 0.5297, 0.7158, 0.8508], ["O", 0.5248, 0.3427, 0.8786], ["O", 0.7993, 0.1702, 0.6248], ["O", 0.8256, 0.9392, 0.8231], ["O", 0.4265, 0.6678, 0.6806], ["O", 0.9645, 0.0205, 0.5936], ["Si", 0.6509, 0.4664, 0.604], ["O", 0.5408, 0.8998, 0.5687], ["O", 0.4302, 0.6974, 0.8274], ["O", 0.0429, 0.996, 0.4693], ["O", 0.2595, 0.215, 0.6589], ["Si", 0.8509, 0.0333, 0.6236], ["B", 0.3297, 0.6386, 0.8372], ["B", 0.1213, 0.692, 0.8527], ["O", 0.1937, 0.928, 0.8215], ["B", 0.204, 0.2952, 0.6829], ["O", 0.1451, 0.4914, 0.7393], ["O", 0.199, 0.5404, 0.5285], ["O", 0.3361, 0.5372, 0.8618], ["B", 0.8624, 0.8395, 0.8034], ["O", 0.3293, 0.3314, 0.7904], ["O", 0.9336, 0.3681, 0.9836], ["O", 0.083, 0.798, 0.8675]]}, "structure_after_r2scan": {"lattice_angstrom": [[11.106, 0.0, 0.0], [0.0, 11.106, 0.0], [0.0, 0.0, 32.804]], "sites_fractional": [["Si", 0.9686, 0.9811, 0.4201], ["Ge", 0.2686, 0.2766, 0.4162], ["Si", 0.0105, 0.4519, 0.4415], ["Ge", 0.2837, 0.8001, 0.4235], ["Si", 0.5013, 0.9967, 0.4168], ["Ge", 0.6988, 0.2072, 0.445], ["Si", 0.4226, 0.4925, 0.4499], ["Ge", 0.7815, 0.7623, 0.4142], ["Si", 0.1071, 0.3828, 0.3806], ["Ge", 0.3798, 0.1266, 0.3773], ["Si", 0.1219, 0.8846, 0.3809], ["Ge", 0.3876, 0.6269, 0.3897], ["Si", 0.6584, 0.3295, 0.381], ["Ge", 0.8569, 0.137, 0.3832], ["Si", 0.6265, 0.8722, 0.378], ["Ge", 0.8972, 0.6197, 0.3751], ["Si", 0.9966, 0.2466, 0.3395], ["Ge", 0.2464, 0.0034, 0.3375], ["Si", 0.0121, 0.7545, 0.3366], ["Ge", 0.2488, 0.5078, 0.3423], ["Si", 0.507, 0.253, 0.3378], ["Ge", 0.7486, 0.0019, 0.3377], ["Si", 0.5036, 0.7441, 0.3398], ["Ge", 0.7464, 0.4952, 0.3408], ["Si", 0.1223, 0.125, 0.2962], ["Ge", 0.3778, 0.375, 0.2962], ["Si", 0.1223, 0.625, 0.2962], ["Ge", 0.3778, 0.875, 0.2962], ["Si", 0.6223, 0.125, 0.2962], ["Ge", 0.8778, 0.375, 0.2962], ["Si", 0.6223, 0.625, 0.2962], ["Ge", 0.8778, 0.875, 0.2962], ["Si", 0.0027, 0.0, 0.2539], ["Ge", 0.2472, 0.25, 0.2539], ["Si", 0.0027, 0.5, 0.2539], ["Ge", 0.2472, 0.75, 0.2539], ["Si", 0.5027, 0.0, 0.2539], ["Ge", 0.7472, 0.25, 0.2539], ["Si", 0.5027, 0.5, 0.2539], ["Ge", 0.7472, 0.75, 0.2539], ["Si", 0.1223, 0.375, 0.2116], ["Ge", 0.3778, 0.125, 0.2116], ["Si", 0.1223, 0.875, 0.2116], ["Ge", 0.3778, 0.625, 0.2116], ["Si", 0.6223, 0.375, 0.2116], ["Ge", 0.8778, 0.125, 0.2116], ["Si", 0.6223, 0.875, 0.2116], ["Ge", 0.8778, 0.625, 0.2116], ["Si", 0.0027, 0.25, 0.1693], ["Ge", 0.2472, 0.0, 0.1693], ["Si", 0.0027, 0.75, 0.1693], ["Ge", 0.2472, 0.5, 0.1693], ["Si", 0.5027, 0.25, 0.1693], ["Ge", 0.7472, 0.0, 0.1693], ["Si", 0.5027, 0.75, 0.1693], ["Ge", 0.7472, 0.5, 0.1693], ["Si", 0.1223, 0.125, 0.127], ["Ge", 0.3778, 0.375, 0.127], ["Si", 0.1223, 0.625, 0.127], ["Ge", 0.3778, 0.875, 0.127], ["Si", 0.6223, 0.125, 0.127], ["Ge", 0.8778, 0.375, 0.127], ["Si", 0.6223, 0.625, 0.127], ["Ge", 0.8778, 0.875, 0.127], ["Si", 0.9958, 0.0066, 0.084], ["Ge", 0.2478, 0.2492, 0.0832], ["Si", 0.0033, 0.4963, 0.0832], ["Ge", 0.2441, 0.7532, 0.0854], ["Si", 0.4991, 0.0038, 0.0866], ["Ge", 0.7497, 0.2478, 0.0848], ["Si", 0.4997, 0.5011, 0.0852], ["Ge", 0.7496, 0.7501, 0.0856], ["Si", 0.1236, 0.3691, 0.039], ["Ge", 0.3847, 0.1286, 0.0416], ["Si", 0.1202, 0.8798, 0.0433], ["Ge", 0.3806, 0.6335, 0.0441], ["Si", 0.6212, 0.3759, 0.0439], ["Ge", 0.8962, 0.1498, 0.0391], ["Si", 0.6193, 0.8792, 0.0471], ["Ge", 0.885, 0.6309, 0.0425], ["Si", 0.051, 0.2957, 0.976], ["Ge", 0.2726, 0.9808, 0.0021], ["Si", 0.0262, 0.7352, 0.0005], ["Ge", 0.2358, 0.5275, 0.0032], ["Si", 0.5289, 0.2351, 0.0003], ["Ge", 0.7318, 0.0271, 0.0109], ["Si", 0.5257, 0.7366, 0.0054], ["Ge", 0.7304, 0.5251, 0.0059], ["O", 0.702, 0.4256, 0.857], ["B", 0.0239, 0.2955, 0.7424], ["O", 0.5664, 0.512, 0.7322], ["B", 0.9436, 0.9967, 0.6816], ["B", 0.7554, 0.3679, 0.8894], ["O", 0.4019, 0.9055, 0.4365], ["O", 0.5896, 0.6926, 0.695], ["O", 0.9909, 0.5968, 0.7909], ["B", 0.5605, 0.025, 0.9043], ["O", 0.5802, 0.6915, 0.7681], ["B", 0.0144, 0.6155, 0.7499], ["O", 0.7419, 0.8246, 0.7769], ["B", 0.1716, 0.3901, 0.7917], ["B", 0.8329, 0.5976, 0.6119], ["B", 0.8629, 0.4288, 0.9422], ["O", 0.4803, 0.9375, 0.9146], ["O", 0.2161, 0.7728, 0.5459], ["O", 0.0688, 0.6576, 0.8547], ["O", 0.2306, 0.7728, 0.8295], ["O", 0.1098, 0.5506, 0.4564], ["B", 0.2036, 0.9419, 0.7747], ["B", 0.0096, 0.6857, 0.625], ["O", 0.8245, 0.5773, 0.5154], ["Si", 0.1089, 0.906, 0.6362], ["O", 0.4889, 0.2927, 0.9555], ["O", 0.0045, 0.8029, 0.637], ["O", 0.5389, 0.4631, 0.8134], ["B", 0.1061, 0.254, 0.4829], ["B", 0.5804, 0.6344, 0.7313], ["O", 0.0005, 0.1673, 0.9564], ["Si", 0.9929, 0.8502, 0.746], ["B", 0.5961, 0.0995, 0.7337], ["O", 0.3312, 0.9211, 0.5135], ["O", 0.6975, 0.9628, 0.6026], ["O", 0.753, 0.9374, 0.966], ["O", 0.1372, 0.8681, 0.7494], ["O", 0.924, 0.6061, 0.6397], ["Si", 0.5091, 0.6876, 0.6536], ["B", 0.5228, 0.4386, 0.5227], ["B", 0.387, 0.0608, 0.7637], ["B", 0.1509, 0.5533, 0.6949], ["O", 0.2307, 0.7707, 0.4745], ["O", 0.6014, 0.342, 0.6178], ["B", 0.5002, 0.8203, 0.9259], ["O", 0.5458, 0.7974, 0.6247], ["B", 0.6531, 0.7559, 0.7928], ["O", 0.1675, 0.6679, 0.6817], ["O", 0.0917, 0.2897, 0.7081], ["Si", 0.4437, 0.2223, 0.5587], ["O", 0.2182, 0.2451, 0.4669], ["Si", 0.5747, 0.4144, 0.7686], ["O", 0.6939, 0.2823, 0.911], ["B", 0.0649, 0.5812, 0.8226], ["O", 0.2366, 0.8454, 0.6487], ["Si", 0.5481, 0.2677, 0.9111], ["O", 0.3113, 0.5275, 0.4795], ["B", 0.4047, 0.9853, 0.5378], ["O", 0.5501, 0.741, 0.8986], ["O", 0.9081, 0.2572, 0.7414], ["B", 0.8148, 0.5853, 0.4736], ["O", 0.9594, 0.7798, 0.9583], ["O", 0.8732, 0.5009, 0.4496], ["O", 0.8761, 0.8786, 0.4361], ["O", 0.831, 0.1985, 0.8145], ["O", 0.3908, 0.1073, 0.5354], ["B", 0.9608, 0.8854, 0.9369], ["O", 0.191, 0.0969, 0.9736], ["O", 0.532, 0.4863, 0.4839], ["O", 0.0617, 0.0039, 0.6689], ["O", 0.1926, 0.4558, 0.6748], ["O", 0.8697, 0.3966, 0.9015], ["O", 0.0317, 0.9716, 0.5265], ["O", 0.5129, 0.1353, 0.895], ["B", 0.327, 0.2349, 0.6371], ["B", 0.2466, 0.5035, 0.858], ["O", 0.4519, 0.3389, 0.5294], ["Si", 0.1145, 0.6702, 0.5498], ["O", 0.7459, 0.6765, 0.459], ["O", 0.9211, 0.9452, 0.7186], ["O", 0.7638, 0.4909, 0.9537], ["B", 0.8681, 0.086, 0.8268], ["O", 0.3228, 0.1671, 0.7682], ["B", 0.4894, 0.1052, 0.6646], ["O", 0.5085, 0.0571, 0.7594], ["O", 0.7063, 0.1321, 0.7485], ["O", 0.4832, 0.0253, 0.6334], ["O", 0.8727, 0.9139, 0.9088], ["O", 0.5193, 0.5634, 0.6284], ["O", 0.1567, 0.3262, 0.9425], ["B", 0.0467, 0.0622, 0.4993], ["O", 0.1567, 0.4895, 0.8218], ["O", 0.2869, 0.4962, 0.9512], ["O", 0.4053, 0.1945, 0.6669], ["O", 0.6467, 0.749, 0.8345], ["O", 0.849, 0.035, 0.6597], ["O", 0.127, 0.6379, 0.9869], ["O", 0.9862, 0.7108, 0.5302], ["B", 0.7667, 0.9523, 0.9255], ["O", 0.6252, 0.1317, 0.9878], ["O", 0.5813, 0.1837, 0.5714], ["O", 0.0199, 0.3352, 0.4717], ["O", 0.4648, 0.7854, 0.9633], ["B", 0.1934, 0.5449, 0.4871], ["O", 0.0944, 0.6446, 0.598], ["O", 0.9678, 0.7133, 0.7313], ["O", 0.3571, 0.2494, 0.5975], ["O", 0.681, 0.0035, 0.9007], ["O", 0.0557, 0.961, 0.9437], ["B", 0.3643, 0.2814, 0.7691], ["O", 0.8371, 0.6755, 0.5793], ["Si", 0.5561, 0.9302, 0.6051], ["O", 0.4777, 0.3092, 0.7574], ["O", 0.5858, 0.0818, 0.4452], ["O", 0.0751, 0.1737, 0.5134], ["B", 0.0815, 0.0743, 0.9569], ["O", 0.7454, 0.5159, 0.6165], ["O", 0.5857, 0.4907, 0.5543], ["B", 0.8798, 0.6555, 0.5406], ["B", 0.0625, 0.9775, 0.8345], ["B", 0.0197, 0.9934, 0.5672], ["B", 0.2268, 0.4153, 0.9288], ["O", 0.4013, 0.3647, 0.4278], ["B", 0.26, 0.7357, 0.6658], ["B", 0.2614, 0.8225, 0.5108], ["O", 0.6244, 0.6384, 0.9923], ["Si", 0.7872, 0.2358, 0.7689], ["B", 0.6482, 0.2402, 0.6003], ["O", 0.9411, 0.8725, 0.7916], ["O", 0.981, 0.0681, 0.8414], ["B", 0.5809, 0.4181, 0.8499], ["O", 0.2296, 0.4206, 0.8855], ["O", 0.3223, 0.9573, 0.7646], ["O", 0.1159, 0.966, 0.5917], ["O", 0.5794, 0.0988, 0.6926], ["O", 0.071, 0.3364, 0.7794], ["O", 0.7086, 0.358, 0.7693], ["B", 0.5456, 0.7497, 0.8574], ["O", 0.5022, 0.3651, 0.8765], ["O", 0.7553, 0.1935, 0.6123], ["O", 0.7882, 0.9927, 0.8197], ["O", 0.3724, 0.6933, 0.6699], ["O", 0.9136, 0.0365, 0.5819], ["Si", 0.6109, 0.4801, 0.6028], ["O", 0.49, 0.9294, 0.5615], ["O", 0.4372, 0.7655, 0.8377], ["O", 0.037, 0.0449, 0.4582], ["O", 0.2132, 0.2607, 0.6503], ["Si", 0.8045, 0.056, 0.6133], ["B", 0.3314, 0.7097, 0.8407], ["B", 0.1201, 0.7708, 0.8485], ["O", 0.1525, 0.0, 0.8068], ["B", 0.165, 0.3347, 0.6786], ["O", 0.0876, 0.5356, 0.7308], ["O", 0.1587, 0.5491, 0.5273], ["O", 0.3244, 0.5941, 0.8556], ["B", 0.8205, 0.8957, 0.7978], ["O", 0.2882, 0.3724, 0.7831], ["O", 0.9473, 0.3985, 0.9702], ["O", 0.0651, 0.8743, 0.8586]]}, "definitions": "The barrier for holes is the channel's valence edge less the insulator's, and that for electrons is the insulator's conduction edge less the channel's. By our own rule, the glass's valence edge passes over one filled level for every 20 anions, which in oxides usually puts it 0.2 to 0.7 eV under the highest, and with nitrogen can put it further. Its conduction edge passes over up to as many empty levels that are spread over fewer than ten atoms.", "run_times": ["r²SCAN and HSE06 on the channel's crystal in our DFT code (8 atoms): 40 s on 16 vCPUs (AMD EPYC).", "melt, quench and vibrations of the glass with PET-MAD, 6 runs (130 atoms): 3,027 to 3,882 s each on 4 vCPUs (AMD EPYC).", "r²SCAN relaxation of the glass in our DFT code, 6 runs (130 atoms): 197 to 810 s each on 16 vCPUs (AMD EPYC, Intel Xeon).", "levels of the glass in our DFT code, once with HSE06 and twice with dielectric-dependent PBE0, 6 runs (130 atoms): 247 to 446 s each on 16 vCPUs (AMD EPYC).", "melt and quench of the insulator on the channel with PET-MAD, 10 runs (247 atoms): 593 to 1,406 s each on 16 vCPUs (AMD EPYC, Intel Xeon).", "r²SCAN relaxation of the stack in our DFT code, 10 runs (247 atoms): 156 to 352 s each on 16 vCPUs (AMD EPYC, Intel Xeon)."]}